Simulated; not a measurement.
{"material": "amorphous La₄₉Hf₃₁Al₂₀ oxide", "nominal_atomic_percent": {"Al": 7.53, "Hf": 11.68, "La": 18.46, "O": 62.34}, "how_its_cells_were_made": "The learned potential PET-MAD-S 1.6 cooled 6 melts of about 100 atoms (starting temperature 4300 to 4500 K) at 95 to 98 K/ps, with its pressure corrected to DFT's, to 45% of their starting temperature, and then to 300 K in a few ps. VASP, in r²SCAN+rVV10 without spin, then relaxed each glass's atoms and volume at 0 K. Springs kept the hot anions from pairing. So fast a quench leaves more disorder than a real glass has, and the composition may really crystallise or unmix.", "cell": "Number 3 of 6. One cell's values scatter about the glass's.", "atoms_in_the_cell": {"Al": 8, "Hf": 12, "La": 18, "O": 63}, "structure": {"method": "A learned potential's quench, last relaxed in r²SCAN+rVV10 by our DFT code.", "cubic_cell_side_angstrom": 11.329, "positions_angstrom": {"Al": [[9.87, 3.32, 8.52], [1.77, 1.63, 0.16], [4.49, 8.02, 6.9], [0.61, 9.53, 7.47], [6.52, 8.22, 2.14], [1.24, 5.41, 4.69], [2.6, 4.47, 1.99], [4.98, 1.13, 0.94]], "Hf": [[5.69, 1.55, 6.72], [8.96, 5.55, 2.52], [9.07, 7.43, 11.11], [3.28, 7.25, 1.01], [7.04, 7.03, 4.93], [7.16, 10.43, 0.14], [3.38, 10.7, 6.46], [3.75, 5.97, 9.65], [2.04, 8.22, 4.8], [0.04, 2.78, 2.97], [0.45, 7.53, 1.99], [0.75, 8.18, 10.08]], "La": [[6.58, 11.08, 3.71], [5.83, 4.95, 1.41], [0.32, 4.56, 10.98], [7.03, 5.44, 8.51], [7.9, 9.79, 7.8], [4.41, 4.89, 6.1], [10.33, 6.21, 7.16], [2.38, 10.52, 2.26], [8.12, 3.6, 5.17], [10.83, 0.53, 5.61], [4.55, 2.69, 9.72], [9.78, 8.59, 4.4], [10.07, 10.86, 1.68], [3.49, 2.19, 3.99], [1.46, 3.11, 7.57], [8.28, 2.47, 0.7], [4.33, 10.09, 9.69], [10.89, 0.32, 9.61]], "O": [[7.65, 0.43, 1.77], [5.77, 9.83, 1.65], [3.37, 0.95, 0.19], [4.62, 0.74, 2.58], [2.83, 8.64, 6.71], [8.68, 6.99, 9.21], [9.58, 2.98, 10.19], [1.44, 9.87, 9.15], [3.96, 7.89, 10.49], [5.93, 2.75, 5.12], [3.24, 4.34, 8.57], [6.69, 5.37, 6.06], [3.57, 5.23, 0.41], [1.69, 5.97, 1.7], [10.35, 9.11, 10.74], [8.83, 0.1, 10.81], [5.11, 7.25, 1.64], [7.84, 3.86, 2.73], [1.21, 1.17, 3.53], [10.24, 2.57, 4.58], [4.22, 0.74, 8.04], [2.8, 10.11, 4.57], [8.23, 7.99, 6.29], [8.29, 5.68, 0.54], [10.99, 6.77, 0.07], [1.37, 2.26, 9.92], [1.71, 8.61, 0.57], [3.29, 2.86, 6.15], [10.59, 4.5, 2.02], [0.36, 9.02, 5.73], [10.23, 1.79, 1.69], [0.48, 4.79, 6.1], [1.72, 3.06, 1.24], [4.69, 0.39, 5.34], [8.98, 5.89, 4.6], [5.53, 4.99, 10.14], [10.61, 1.94, 7.71], [8.78, 4.22, 7.49], [5.96, 3.12, 7.99], [0.79, 0.22, 0.55], [11.15, 4.57, 8.7], [5.05, 9.59, 7.43], [2.63, 8.12, 2.82], [1.49, 11.23, 6.88], [5.16, 7.49, 5.4], [7.32, 0.47, 6.63], [0.28, 9.41, 2.83], [4.73, 6.64, 7.96], [10.28, 10.38, 7.64], [9.34, 10.81, 4.11], [6.69, 9.53, 9.71], [0.18, 7.88, 8.15], [0.46, 6.9, 4.03], [1.8, 6.39, 10.02], [5.7, 2.69, 0.58], [7.81, 8.59, 0.87], [7.18, 8.84, 3.77], [4.11, 4.19, 2.87], [7.07, 6.53, 2.92], [5.7, 0.35, 10.84], [2.67, 6.28, 5.25], [9.77, 7.47, 2.23], [1.61, 4.09, 3.59]]}}, "density": {"method": "The volume that VASP's r²SCAN+rVV10 gave after the learned potential's quench.", "known_error": "It was 4% from the measured density (root mean square) in 45 oxide glasses and dense films.", "g_per_cm3": 6.7}, "thermal_conductivity": {"method": "Calculated by the harmonic theory of Allen and Feldman, in r²SCAN+rVV10 without spin, by our plane-wave PAW DFT code. That relaxed the cell's atoms again at its volume, to 0.003 eV/Å, and found its force constants by perturbation theory, at 500 eV and Γ. They were interpolated to 4×4×4 wavevectors, with the long-ranged forces of the Born charges. A mode's diffusivity sums its couplings to the others by the heat flux, and we gave that sum's delta function a Gaussian's standard deviation of 1 meV, which is four spacings of the lower half of the modes. The modes have Bose–Einstein statistics, and the structure is frozen at every temperature. Anharmonicity, the long free paths of sound waves, any electrons' heat and a film's interfaces are left out.", "known_error": "It usually reads low, and it failed its check on films. For about 55 bulk oxide glasses at room temperature, it gave a median 0.8 of the measured value, and 0.65 to 1.1 for eight in ten. About a quarter of those were measured as diffusivities, which we multiplied by our own heat capacities. For 19 oxide and nitride films the median was 0.8 too, but that range was 0.5 to 1.6, and it predicted the changes between one laboratory's films no better than assuming none. In–Zn and In–Ga–Zn oxides read 0.45 to 0.75, and no oxide of Hf or Zr could be checked. Other temperatures are nearly unchecked, and the cold values can be much lower still, as Si₃N₄'s was at 100 K.", "at_300_k_w_per_m_k": 0.736, "along_x_y_and_z_at_300_k_w_per_m_k": [0.741, 0.749, 0.717], "by_temperature_w_per_m_k": {"100 K": 0.388, "150 K": 0.523, "200 K": 0.62, "250 K": 0.688, "300 K": 0.736, "400 K": 0.793, "500 K": 0.825, "600 K": 0.843}}, "dielectric_response": {"method": "Perturbation theory in r²SCAN+rVV10 by our DFT code, on a shifted 2×2×2 mesh, with the ions' part from the harmonic modes at Γ. One soft mode can dominate that part in a cell.", "known_error": "These weren't themselves checked against measurements. In 356 oxide cells both constants were a median 2% above those of a method in VASP, whose static constant erred by about 25% against measured oxides. That one was 1.6 to 1.8 times too high for five of nine films with much La or Zr, and only 0.4 to 0.6 of the four highest measured constants, those of Nb₂O₅, SrTa₂O₆, LaLuO₃ and a bismuth borate.", "electronic_dielectric_constant": 3.97, "static_dielectric_constant": 20.5, "mean_born_charges_e": {"Al": 2.79, "Hf": 4.64, "La": 4.12, "O": -2.42}}, "run_times": ["r²SCAN+rVV10 relaxation, perturbation theory with a field and Allen–Feldman sums in our DFT code (101 atoms): 773 s on 16 vCPUs (AMD EPYC)."]}